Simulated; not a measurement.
{"formula": "ScMgB4", "space_group": "Immm", "property": "optical response and colour of a metal", "method": {"name": "r²SCAN", "program": "dft", "known_error": "In our tests on 21 metals, its reflectance near 633 nm missed the measured one by 4 percentage points in the median, but by 19 to 28 in copper, TiN and AuAl₂, and in an earlier test by 38 in VN."}, "notes": ["The spectrum is that of independent particles, without local fields or spin–orbit coupling. The free electrons' damping isn't calculated, but taken as 0.1 eV. The transitions between bands are smeared by 0.1 eV, and their lifetimes, which would smooth peaks and dips, are left out.", "A reflectance is a flat surface's at normal incidence, and the colour is that of its mirror reflection in daylight. They and ε are means over polarisations. The film is free-standing and has that mean ε, and the sunlight is AM1.5G. The sphere is far smaller than the wavelength, and a value for a range is a mean over photon energy. The dip is the lowest clear local minimum from 390 to 750 nm, and its place is only rough.", "The lowest plasmon is taken as the first energy at which ε₁ rises through zero with an ε₂ under 2, or under 5 if that zero is sharp. The strongest peak of energy loss can lie far higher. Over 8 eV ε₁ often grazes zero, so the plasmon can be many eV wide, and another zero could have counted. Its energy hasn't been tested against measurement."], "structure": {"cell": {"a": 3.114, "b": 5.344, "c": 7.091}, "sites": [["Sc", "2a", 0, 0, 0], ["Mg", "2c", 0.5, 0.5, 0], ["B", "8l", 0, 0.3303, 0.2551]], "relaxed_in": "r²SCAN", "starting_structure": "a calculated one from the Open Quantum Materials Database"}, "values": {"unscreened_plasma_energy_of_free_electrons_eV": 3.54, "least_unscreened_plasma_energy_over_polarisations_eV": 2.61, "polarisation_of_plasmon_and_onset": "along a", "lowest_plasmon_eV": 19.99, "interband_onset_eV": null, "reflectance_percent": {"450 nm": 41, "550 nm": 41, "633 nm": 47, "650 nm": 47}, "permittivity_at_633_nm": {"ε1": 1.5, "ε2": 15}, "dip_in_reflectance": {"wavelength_nm": 540, "reflectance_percent": 40}, "interband_ε2": {"0.5 eV": 7.1, "0.75 eV": 8.6, "1 eV": 11, "1.25 eV": 16, "1.5 eV": 21, "2 eV": 14, "3 eV": 14, "5 eV": 5.0}, "colour_CIELAB": {"L*": 71, "a*": 4, "b*": 1, "C*": 4}, "sunlight_absorbed_by_an_opaque_piece_percent": 53, "daylight_through_a_10_nm_film_percent": 36, "width_of_hyperbolic_range_eV": 0.25, "absorption_of_a_small_sphere_in_water_um2_per_um3": {"400 to 700 nm": 14, "700 to 1350 nm": 6.2}, "mean_interband_ε2_from_800_to_2500_nm": 13}, "ground_state": {"method": "r²SCAN", "program": "dft", "energy_above_hull_meV_per_atom": 5, "magnetic_order": "none"}, "notes_on_the_results": {"notes": ["The free electrons' plasma energy is 3.54 eV (4.7 along a, 2.6 along b and 2.9 along c). The plasmon is given for light polarised along a, where the crystal conducts best. That polarisation's ε₁ first rises through zero at 1.24 eV, but with an ε₂ of 8.3 that is too damped to count as a plasmon. The lowest zero that is sharp, or has little loss, is the plasmon at 19.99 eV.", "Up to 8 eV, the mean ε₂ of the transitions between bands has local peaks of 21 at 1.5 eV and 14 at 3.1 eV. For light polarised along a, the ε₂ of the transitions between bands is already over 1 at 0.3 eV, the lowest energy that is looked at, so no onset is given. A clear window, in which it stays under 1 just above the plasmon, is looked for only where the plasmon lies under 5 eV.", "At 633 nm, by axis, ε is 6.0 + 11i along a, −5.7 + 23i along b and 4.2 + 12i along c. Depending on the polarisation, it reflects 38% along a, 61% along b and 41% along c, a contrast of 23 points.", "Between 0.5 and 5 eV, a small sphere of it in water absorbs with its most prominent peak at 4.60 eV, where its cross-section for each volume is 52 μm² per μm³ and ε is −1.1 + 7.5i for the polarisation that absorbs most. The sphere's plasmon needs ε₁ near −3.5 and a small ε₂.", "From 0.67 eV to 0.92 eV the crystal is hyperbolic: ε₁ is negative for one polarisation and positive for another, and in both larger in size than ε₂. The loss matters least at 0.85 eV, where ε is −14 + 10i along a, 20 + 16i along b and 11 + 7.7i along c. Its lower end is set by the positive ε₁, and just beyond it ε is 15 + 15i along b. Its upper end is set by the negative ε₁, and just beyond it ε is −9.7 + 10i along a."]}, "run_times": {"this_property": ["r²SCAN single point with independent-particle optics (6 atoms, 1,152 k-points, 43 bands, k·p interpolation between the k-points): 39 s on 4 vCPUs (AMD EPYC)."]}}